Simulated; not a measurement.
{"formula": "Ca12Zn5In", "space_group": "Immm", "property": "plasma frequency and Fermi velocity", "method": {"name": "r²SCAN", "program": "The DFT code and BoltzTraP2 26.3.1", "known_error": "In our tests on 28 metals, its plasma frequencies missed the measured ones by 13% in the median and were mostly too high, most of all in the magnets Fe and FeSn, at 1.7 and 2.6 times the measured."}, "notes": ["BoltzTraP2 interpolated the bands from 3187 irreducible k-points. The sums over the Fermi surface are at 300 K, without spin–orbit coupling. The plasma frequency is Drude's, unscreened. All electrons are taken to have one mean free path λ, which isn't calculated. Correlations that make electrons heavier are left out.", "These are the figures of the magnetic order that is given, and can change much with that order.", "The remaining notes are on the crystal's structure and ground state.", "r²SCAN can give a metal moments that are too large, or that the real one lacks, and can choose the wrong order."], "caution": "The crystal's structure or ground state is in some doubt; see the notes after the results.", "structure": {"cell": {"a": 9.938, "b": 10.338, "c": 10.879}, "sites": [["Ca", "8l", 0, 0.1891, 0.2424], ["Ca", "8m", 0.3018, 0, 0.3327], ["Ca", "8n", 0.2792, 0.1808, 0], ["Zn", "2a", 0, 0, 0], ["Zn", "4g", 0, 0.3471, 0], ["Zn", "4j", 0.5, 0, 0.1178], ["In", "2c", 0.5, 0.5, 0]], "relaxed_in": "r²SCAN", "starting_structure": "a calculated one from the Alexandria database"}, "values": {"plasma_frequency_eV": 2.31, "rms_fermi_velocity_1e5_m_per_s": 3.13, "resistivity_times_mean_free_path_1e-16_ohm_m2": 31.4, "lowest_plasma_frequency_eV": 1.97, "highest_plasma_frequency_eV": 2.52, "resistivity_times_mean_free_path_along_best_axis_1e-16_ohm_m2": 26.6, "resistivity_times_mean_free_path_along_worst_axis_1e-16_ohm_m2": 41.7, "spin_polarisation_of_current_percent": -5}, "ground_state": {"method": "r²SCAN", "program": "dft", "energy_above_hull_meV_per_atom": 14, "magnetic_order": "ferromagnetic", "kind_of_order_is_decided_in_this_method": false}, "notes_on_the_results": {"notes": ["The plasma frequency is 2.52 eV along a, 2.41 along c and 1.97 along b, with a root mean square of 2.31.", "The resistivity times λ is 26.6 × 10⁻¹⁶ Ω m² along a, 29.6 along c and 41.7 along b, with a harmonic mean of 31.4.", "The mean plasma frequency is 1.60 eV for the majority spin and 1.67 eV for the minority spin, which add in squares. In these sums the two spins have 0.35 and 0.31 states per eV and atom, with root-mean-square velocities of 2.96 and 3.30 × 10⁵ m/s. With one relaxation time, the current's spin polarisation is 5%, in favour of the minority spin.", "The remaining notes are on the crystal's structure and ground state.", "The magnetic order is undecided, since no order with opposed spins was tried."]}, "run_times": {"this_property": ["r²SCAN single point with band energies, 15 runs (18 atoms, 192 k-points, spin-polarised): from 83 s (bands at 30 k-points) to 4.5 min (bands at 797 k-points) on 16 vCPUs (AMD EPYC), summing to 46 min.", "BoltzTraP2, band interpolation and Boltzmann transport, 5 runs (18 atoms, 22 bands): from 5 s (163 irreducible k-points) to 19 s (1,136 irreducible k-points) on 4 vCPUs (AMD EPYC), summing to 44 s.", "BoltzTraP2, band interpolation and Boltzmann transport (18 atoms, 23 bands, 3,187 irreducible k-points): 42 s on 32 vCPUs (AMD EPYC).", "Together these used 13 vCPU-hours."]}}